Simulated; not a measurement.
{"formula": "Ca2NiRh4Sb3", "space_group": "P-4m2", "property": "plasma frequency and Fermi velocity", "method": {"name": "r²SCAN", "program": "The DFT code and BoltzTraP2 26.3.1", "known_error": "In our tests on 28 metals, its plasma frequencies missed the measured ones by 13% in the median and were mostly too high, most of all in the magnets Fe and FeSn, at 1.7 and 2.6 times the measured."}, "notes": ["BoltzTraP2 interpolated the bands from 252 irreducible k-points. The sums over the Fermi surface are at 300 K, without spin–orbit coupling. The plasma frequency is Drude's, unscreened. All electrons are taken to have one mean free path λ, which isn't calculated. Correlations that make electrons heavier are left out.", "These are the figures of the magnetic order that is given, and can change much with that order.", "The remaining notes are on the crystal's structure and ground state.", "r²SCAN can give a metal moments that are too large, or that the real one lacks, and can choose the wrong order."], "structure": {"cell": {"a": 4.285, "c": 10.811}, "sites": [["Ca", "2g", 0, 0.5, 0.2378], ["Ni", "1a", 0, 0, 0], ["Rh", "1c", 0.5, 0.5, 0.5], ["Rh", "1d", 0, 0, 0.5], ["Rh", "2g", 0, 0.5, 0.8733], ["Sb", "1b", 0.5, 0.5, 0], ["Sb", "2g", 0, 0.5, 0.6376]], "relaxed_in": "r²SCAN", "starting_structure": "a calculated one from the Alexandria database"}, "values": {"plasma_frequency_eV": 3.19, "rms_fermi_velocity_1e5_m_per_s": 3.64, "resistivity_times_mean_free_path_1e-16_ohm_m2": 19.9, "lowest_plasma_frequency_eV": 2.81, "highest_plasma_frequency_eV": 3.36, "resistivity_times_mean_free_path_along_best_axis_1e-16_ohm_m2": 17.9, "resistivity_times_mean_free_path_along_worst_axis_1e-16_ohm_m2": 25.4, "spin_polarisation_of_current_percent": 40}, "ground_state": {"method": "r²SCAN", "program": "dft", "energy_above_hull_meV_per_atom": 62, "magnetic_order": "ferromagnetic"}, "notes_on_the_results": {"notes": ["The plasma frequency is 3.36 eV in the ab plane and 2.81 along c, with a root mean square of 3.19.", "The resistivity times λ is 17.9 × 10⁻¹⁶ Ω m² in the ab plane and 25.4 along c, with a harmonic mean of 19.9.", "The mean plasma frequency is 2.67 eV for the majority spin and 1.74 eV for the minority spin, which add in squares. In these sums the two spins have 0.27 and 0.31 states per eV and atom, with root-mean-square velocities of 4.48 and 2.71 × 10⁵ m/s. With one relaxation time, the current's spin polarisation is 40%, in favour of the majority spin."]}, "run_times": {"this_property": ["r²SCAN single point with band energies, 5 runs (10 atoms, 512 k-points, spin-polarised): from 28 s (bands at 50 k-points) to 73 s (bands at 320 k-points) on 16 vCPUs (AMD EPYC), summing to 4.3 min.", "BoltzTraP2, band interpolation and Boltzmann transport, 3 runs (10 atoms): from 4 s (17 bands, 50 irreducible k-points) to 6 s (18 bands, 252 irreducible k-points) on 4 vCPUs (AMD EPYC), summing to 15 s.", "Together these used 69 vCPU-minutes."]}}